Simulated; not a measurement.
{"fragment": "OH", "formula": "HO", "covered_by": "C6H6*, 2 in the cell, or 1.2 a nm²", "abbreviations": {"C6H6": "benzene, C6H6"}, "face": "Mo(321)", "about": "Part of a network of reactions for the thermal atomic layer deposition of Mo on itself. The slab was cut from the crystal at rev-vdW-DF2's lattice (a = 3.149 Å), and is 8.2 Å thick, with its lowest 45% of atoms held. It has narrow (110) terraces, between close-packed steps. In rev-vdW-DF2's tests of this slab with Cl, CO and an adatom, a finer k-mesh than the energies' moved an energy of adsorption by up to 0.02 eV (0.9%), a wider cell (where the site was the same) by 0.010 eV (0.5%), and more held layers by 0.007 eV (0.4%), where the percentages are of those energies' mean size.", "method": "Plane-wave PAW DFT in our DFT code. rev-vdW-DF2 made the structures and vibrations, from starts that learned potentials proposed, and r²SCAN+rVV10, optB88-vdW and RPBE are single points on those structures. optB88-vdW is close kin to rev-vdW-DF2, so their agreement shows little. RPBE has no dispersion, so it binds large fragments too weakly, to the slab and to each other. A star marks what is adsorbed. Energies are electronic, with no zero-point energy unless they say so. PET-MAD ran with D3 dispersion. The slab is Mo99, with its lowest 45 atoms held, in a cell of 1.67 nm² by 25 Å, with a dipole correction. Its k-mesh is 2×2 shifted for structures and 2×2 shifted for energies, which are extrapolated from a Gaussian smearing of 0.2 eV. Each energy had a search for lower electronic states. rev-vdW-DF2's also tested for a magnet, and the other methods have spin only where it found one. In a bond or a structure the slab's atoms are marked (s) and the layer's (l), and z is from the slab's highest atom under the layer alone. Atoms count as bonded within 1.22 times the sum of their covalent radii plus 0.1 Å, and hollows of different stacking aren't told apart. Wavenumbers are with the slab held still, so by the reduced mass the stretch of a bond to one of its atoms is too low, by up to about half where that atom is much the lighter. The layer is held still too, so the stretch of a heavy atom's bond to one of its light atoms can be several times too low. The layer's copies are spectators, and whatever the equation names is added to them. Every structure has that same count, which stay whole on the slab but are arranged anew, and its energy is taken against the layer alone, as its own search arranged it, which needn't be the lowest way. What is added can squeeze the spectators into the rest of a small cell, which can cost more than on a wide face at this coverage. Only a metal atom that is added, bare or in a complex, may bond to spectators, and not if one of its ligands is their like. Any other bond to one counts as another species, and so as another step. Whether such a layer would form, or last at a process's temperature, isn't tested here.", "the_layer_alone_in_rev-vdW-DF2": {"copies_by_their_bonds": {"C to 1 Mo (×2); C to 2 Mo (×4)": 2}}, "known_errors": ["Against 9 binding energies of H, O and small molecules on Ru, Rh and Ir, derived from measurements, the mean absolute error was 0.33 eV (29% of the mean size) in rev-vdW-DF2, 0.49 (43%) in r²SCAN+rVV10, 0.33 (29%) in optB88-vdW and 0.29 (25%) in RPBE. In rev-vdW-DF2, all of them were too strong. RPBE's error is mostly that of NH₃ and two alkanes, which it binds too weakly or not at all. In rev-vdW-DF2, 7 differences between them of over 0.2 eV (0.61 on average) were 25% off, and 100% had the right sign. So rev-vdW-DF2 missed our pass mark (0.2 eV and 25%, with differences under 50% off and 85% right in sign). Trends between faces are barely tested. No measured case had a halogen, a precursor or a large ligand, or was on Mo or a compound.", "That check is of clean faces. Among spectators only two values were checked, water's binding among O on Ru and CO's barrier to burning among O on Rh (with 0.44 of a layer, against the measured 0.5), and the mean absolute error was 0.18 eV (20% of the mean size) in rev-vdW-DF2, 0.33 (37%) in r²SCAN+rVV10, 0.18 (21%) in optB88-vdW and 0.27 (30%) in RPBE. These are too few for a pass.", "A lower arrangement may exist. A fragment that is no step's reactant has seldom had such a start.", "Of 161 random states and tops on covered faces, a search twice as long from another seed found one lower by over 0.1 eV for 29 (18%), by 1.12 eV at most, and only a higher one for 25. It found one for 1 of the 2 that had none.", "In 14 random cases with no spin in the narrower cells, VASP's r²SCAN+rVV10 gave the saddles' heights over their two ends within 0.008 eV of this program's on average (1.0% of their mean size), and 0.04 eV at worst."], "search": "The learned potential PET-MAD relaxed 65 starts, and then 32 changes to the lowest. Some were set aside, as a spectator broke up (1 start); it bonded to a spectator (1 start). Another learned potential relaxed the lowest again. DFT relaxed 4 of the proposed structures.", "reaction": "H2O(g) → OH* + 0.5 H2(g)", "its_energy_eV": {"covered": {"rev-vdW-DF2": -1.73, "r²SCAN+rVV10": -1.9, "optB88-vdW": -1.8, "RPBE": -1.3, "range": "0.60 eV, 36% of their mean size (0.17 eV without RPBE)", "signs": "agree"}, "clean": {"rev-vdW-DF2": -1.81, "r²SCAN+rVV10": -1.99, "optB88-vdW": -1.86, "RPBE": -1.45}}, "rise_from_the_clean_face_eV": {"rev-vdW-DF2": 0.08, "r²SCAN+rVV10": 0.09, "optB88-vdW": 0.06, "RPBE": 0.15, "range": "0.09 eV, of values near zero (0.03 eV without RPBE)", "signs": "agree"}, "in_rev-vdW-DF2": {"bonded": "O to 2 Mo", "bonded_on_the_clean_face": "O to 2 Mo", "bonds_to_the_slab_Å": {"O1–Mo(s)": [2.08, 2.16]}, "own_bonds_Å": {"O1–H2": 0.98}, "bader_charge_e": -0.61, "bader_charges_e": {"O1": -1.16, "H2": 0.55}, "work_function_eV": {"the_layer_alone": 3.82, "with_it": 3.8}, "wavenumbers_cm-1": "121 297 445 528 692 3601", "to_the_nearest_spectators_Å": ["O1–H(l) 2.43", "O1–H(l) 4.79"], "structure_Å": "O1 0.00 0.00 1.60; H2 -0.49 0.79 1.92; Mo(s) -0.98 -0.93 0.02; Mo(s) 1.41 0.43 0.03; H(l) 2.01 1.01 2.53; H(l) -3.56 -3.16 2.17"}, "notes": ["Some of the clean face's values are from a cell of another width."], "run_times": ["a search for a fragment's layers with the learned potential PET-MAD (207 atoms): 6,317 s on 16 vCPUs (AMD EPYC).", "anneals by molecular dynamics, and relaxations with a learned potential, and not DFT (123 atoms): 147 s on one shared H100.", "relaxations with a learned potential, and not DFT, 2 runs (123 to 125 atoms): 1 to 2 s each on one shared H100.", "rev-vdW-DF2 relaxation of a slab in our DFT code, 8 runs (123 to 125 atoms): 193 to 451 s each on 16 vCPUs (AMD EPYC, Intel Xeon).", "rev-vdW-DF2 single point on a slab in our DFT code, with a search for lower electronic states, 4 runs (123 to 125 atoms): 87 to 1,463 s each on 16 vCPUs (AMD EPYC, Intel Xeon).", "a search for a fragment's poses with the learned potential PET-MAD (101 atoms): 204 s on 16 vCPUs (Intel Xeon).", "a search for a fragment's poses among spectators with the learned potential PET-MAD (125 atoms): 263 s on 16 vCPUs (AMD EPYC).", "r²SCAN+rVV10 single point on a slab in our DFT code, with a search for lower electronic states, 2 runs (123 to 125 atoms): 324 to 742 s each on 16 vCPUs (Intel Xeon).", "optB88-vdW single point on a slab in our DFT code, with a search for lower electronic states, 2 runs (123 to 125 atoms): 144 to 150 s each on 16 vCPUs (AMD EPYC, Intel Xeon).", "RPBE single point on a slab in our DFT code, with a search for lower electronic states, 2 runs (123 to 125 atoms): 43 to 237 s each on 16 vCPUs (AMD EPYC, Intel Xeon).", "rev-vdW-DF2 force constants of an adsorbate by finite differences in our DFT code (125 atoms): 384 s on 16 vCPUs (AMD EPYC)."]}